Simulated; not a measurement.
{"formula": "Ba3Al3As5", "space_group": "R-3c", "property": "band gap under pressure", "method": {"name": "r²SCAN+rVV10, from cells of slightly less and more volume with the shape and atoms relaxed, at 0 K", "program": "dft", "known_error": "In our tests of r²SCAN on nine mostly stiff crystals without moments, the gap's dE/d ln V was on average 1.0 eV from the measured one and its dE/dP 7 meV per GPa, though a soft crystal's error per GPa can be many times that."}, "notes": ["The remaining notes are on the crystal's structure and ground state.", "The gap in r²SCAN+rVV10 is typically 20 to 30% too narrow, by our tests."], "caution": "Some of these results are doubtful; see the notes after them.", "values": {"gap_slope_with_pressure_meV_per_GPa": -26.7, "gap_slope_with_log_volume_eV": 1.07, "least_direct_gap_slope_with_log_volume_eV": 0.82, "hydrostatic_bulk_modulus_GPa": 40.2}, "structure": {"cell": {"a": 14.969, "c": 29.713}, "sites": [["Ba", "6a", 0, 0, 0.25], ["Ba", "12c", 0, 0, 0.1017], ["Ba", "36f", 0.0243, 0.472, 0.3272], ["Al", "18e", 0.271, 0, 0.25], ["Al", "36f", 0.0315, 0.4767, 0.0489], ["As", "18e", 0.6306, 0, 0.25], ["As", "36f", 0.0393, 0.2237, 0.9313], ["As", "36f", 0.0633, 0.1988, 0.3117]], "relaxed_in": "r²SCAN+rVV10", "starting_structure": "a measured one from the Crystallography Open Database"}, "ground_state": {"method": "r²SCAN+rVV10", "program": "dft", "energy_above_hull_meV_per_atom": 0, "band_gap_eV": 1.63, "magnetic_order": "none"}, "notes_on_the_results": {"notes": ["With 2% less and more volume (steps of 0.02 in ln V), and the shape and atoms relaxed, the pressure changes by +0.84 and −0.77 GPa, which is a bulk modulus of 40.2 GPa. Each 1% of volume changes a by 0.35% and c by 0.31%.", "The r²SCAN+rVV10 gap changes by −21 meV when squeezed and by +22 meV when stretched, so dE/d ln V is 1.07 eV and dE/dP is −26.7 meV per GPa.", "The least direct gap changes by −16 meV when squeezed and by +16 meV when stretched, so its dE/d ln V is 0.82 eV and its dE/dP is −20.4 meV per GPa.", "A slope of under 1 eV in the volume is within the method's error, so even its sign is unsure."]}, "run_times": {"this_property": ["r²SCAN+rVV10 relaxation in a fixed cell, 5 runs (66 atoms, 3×3×3 k-mesh): from 31 s (1 step) to 91 s (5 steps) on 16 vCPUs (AMD EPYC), summing to 5.1 min.", "r²SCAN+rVV10 single point with band energies, 3 runs (66 atoms, 9 k-points, bands at 9 k-points): 32 to 35 s each on 16 vCPUs (AMD EPYC), summing to 1.7 min.", "Together these used 1.8 vCPU-hours."]}}